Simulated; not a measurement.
{"series": "Capture at the levels of Al_Hf–In_Hf in monoclinic HfO₂", "what_changes": "the charge", "about": "These values are gathered from the members' own records, and the series may have further members that aren't given here. A pair of members is compared in the methods that have both. The methods disagree on it if two put it in opposite orders, each by more than any stated margin, and it's otherwise too close to tell if one is within that margin. Signs are counted likewise. A percentage is null where the mean size is within the margin. Agreement between methods doesn't show that they're right.", "quantities": [{"quantity": "the level above the valence band, in eV", "methods_and_checks": ["DFT, in supercells of 120 to 224 sites, with the screened hybrid HSE06, r²SCAN with 1/ε∞ of exact exchange (DD-r²SCAN), the middle-range hybrid HISS and plain r²SCAN. Each has its own band edges and its own curves, along the line between the two charges' minima. A small v is a vacancy. HSE06's levels passed their lab check, missing 55 measured ones, mostly in Si, Ge and GaN, by 0.13 eV on average (10% of the gap), while HISS's and r²SCAN's failed it. HSE06's differences within a host missed by 0.14 eV, nearly their own mean size, its only three in oxides were about 0.4 eV too shallow, and no gate oxide or silicon nitride was checked."], "members": [{"member": "(+1/0)", "note": "Its own record has further notes. The search for starts, in HSE06 or r²SCAN, met a state well under its own lowest Al_Hf–In_Hf(+1), at this charge or another, in which the host had rearranged further or another defect had formed. That state wasn't taken as a start.", "HSE06": 0.39, "DD-r²SCAN": 0.86, "HISS": 0.88}, {"member": "(0/-1)", "note": "-1 is never the stable charge. Its own record has further notes.", "HSE06": 1.9, "DD-r²SCAN": 2.17, "HISS": 2.51, "r²SCAN": 0.84}, {"member": "(-1/-2)", "note": "-1 is never the stable charge.", "HSE06": 1.28, "DD-r²SCAN": 1.72, "HISS": 1.75, "r²SCAN": 0.6}], "agreement": {"margin": 0.03, "all methods": {"on_each_member's_sign": {"agree": 3, "disagree": 0}, "on_each_pair's_order": {"agree": 3, "disagree": 0}}, "DD-r²SCAN against HSE06": {"on_each_member's_sign": {"agree": 3, "disagree": 0}, "on_each_pair's_order": {"agree": 3, "disagree": 0}, "mean_difference": 0.393, "mean_absolute_difference_as_percent_of_the_mean_size": 33.1, "mean_absolute_difference_in_changes_between_members_as_percent_of_their_mean_size": 13.2}, "HISS against HSE06": {"on_each_member's_sign": {"agree": 3, "disagree": 0}, "on_each_pair's_order": {"agree": 3, "disagree": 0}, "mean_difference": 0.523, "mean_absolute_difference_as_percent_of_the_mean_size": 44.0, "mean_absolute_difference_in_changes_between_members_as_percent_of_their_mean_size": 9.3}, "r²SCAN against HSE06": {"on_each_member's_sign": {"disagree": 0}, "on_each_pair's_order": {"disagree": 0}, "mean_difference": -0.87, "mean_absolute_difference_as_percent_of_the_mean_size": 54.7, "mean_absolute_difference_in_changes_between_members_as_percent_of_their_mean_size": 61.3}}}, {"quantity": "the mean of the two charges' relaxation energies, in eV", "methods_and_checks": ["DFT, in supercells of 120 to 224 sites, with the screened hybrid HSE06, r²SCAN with 1/ε∞ of exact exchange (DD-r²SCAN), the middle-range hybrid HISS and plain r²SCAN. Each has its own band edges and its own curves, along the line between the two charges' minima. A small v is a vacancy. These missed their lab check: 20 in HSE06, mostly in GaN, were too large by 0.17 eV on average (53% of their mean), as an offset and not a factor, though changes within a host were good to 28%."], "members": [{"member": "(+1/0)", "note": "Its own record has further notes. HSE06's, DD-r²SCAN's and HISS's rest on an extended curve.", "HSE06": 1.27, "DD-r²SCAN": 1.31, "HISS": 1.45}, {"member": "(0/-1)", "note": "-1 is never the stable charge. Its own record has further notes.", "HSE06": 3.18, "DD-r²SCAN": 3.37, "HISS": 3.73, "r²SCAN": 2.54}, {"member": "(-1/-2)", "note": "-1 is never the stable charge. HSE06's, DD-r²SCAN's and r²SCAN's rest on an extended curve.", "HSE06": 1.55, "DD-r²SCAN": 1.65, "HISS": 1.76, "r²SCAN": 1.2}], "agreement": {"margin": 0.03, "all methods": {"on_each_member's_sign": {"agree": 3, "disagree": 0}, "on_each_pair's_order": {"agree": 3, "disagree": 0}}, "DD-r²SCAN against HSE06": {"on_each_member's_sign": {"agree": 3, "disagree": 0}, "on_each_pair's_order": {"agree": 3, "disagree": 0}, "mean_difference": 0.11, "mean_absolute_difference_as_percent_of_the_mean_size": 5.5, "mean_absolute_difference_in_changes_between_members_as_percent_of_their_mean_size": 7.9}, "HISS against HSE06": {"on_each_member's_sign": {"agree": 3, "disagree": 0}, "on_each_pair's_order": {"agree": 3, "disagree": 0}, "mean_difference": 0.313, "mean_absolute_difference_as_percent_of_the_mean_size": 15.7, "mean_absolute_difference_in_changes_between_members_as_percent_of_their_mean_size": 19.4}, "r²SCAN against HSE06": {"on_each_member's_sign": {"disagree": 0}, "on_each_pair's_order": {"disagree": 0}, "mean_difference": -0.495, "mean_absolute_difference_as_percent_of_the_mean_size": 20.9, "mean_absolute_difference_in_changes_between_members_as_percent_of_their_mean_size": 17.8}}}, {"quantity": "the classical barrier to capturing an electron, in eV, where the level is in the gap and the curves give one under 2.5", "methods_and_checks": ["DFT, in supercells of 120 to 224 sites, with the screened hybrid HSE06, r²SCAN with 1/ε∞ of exact exchange (DD-r²SCAN), the middle-range hybrid HISS and plain r²SCAN. Each has its own band edges and its own curves, along the line between the two charges' minima. A small v is a vacancy. These missed their lab check: half of 16 in HSE06 were 0.12 to 2.3 eV where the measured activation energy is under 0.09, so a high one doesn't show that the real capture is slow."], "members": [{"member": "(+1/0)", "note": "Its own record has further notes. HSE06's rests on an extended curve."}, {"member": "(0/-1)", "note": "-1 is never the stable charge. Its own record has further notes. HSE06's, DD-r²SCAN's, HISS's and r²SCAN's rest on an extended curve.", "HSE06": 0.0, "DD-r²SCAN": 0.0, "HISS": 0.02, "r²SCAN": 0.0}, {"member": "(-1/-2)", "note": "-1 is never the stable charge."}]}, {"quantity": "the classical barrier to capturing a hole, in eV, where the level is in the gap and the curves give one under 2.5", "methods_and_checks": ["DFT, in supercells of 120 to 224 sites, with the screened hybrid HSE06, r²SCAN with 1/ε∞ of exact exchange (DD-r²SCAN), the middle-range hybrid HISS and plain r²SCAN. Each has its own band edges and its own curves, along the line between the two charges' minima. A small v is a vacancy. These missed their lab check: half of 16 in HSE06 were 0.12 to 2.3 eV where the measured activation energy is under 0.09, so a high one doesn't show that the real capture is slow."], "members": [{"member": "(+1/0)", "note": "Its own record has further notes. HSE06's, DD-r²SCAN's and HISS's rest on an extended curve.", "DD-r²SCAN": 0.03, "HISS": 0.05}, {"member": "(0/-1)", "note": "-1 is never the stable charge. Its own record has further notes.", "DD-r²SCAN": 0.07}, {"member": "(-1/-2)", "note": "-1 is never the stable charge. HSE06's, DD-r²SCAN's, HISS's and r²SCAN's rest on an extended curve.", "HSE06": 0.0, "DD-r²SCAN": 0.04, "HISS": 0.03, "r²SCAN": 0.03}]}]}